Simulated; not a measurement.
{"formula": "LaPd4Bi", "space_group": "F-43m", "property": "magnetic moments under pressure", "method": {"name": "r²SCAN, from cells of slightly less and more volume with the shape and atoms relaxed, at 0 K", "program": "dft", "known_error": "In our tests of r²SCAN on three strongly magnetic metals, the net moment's fall with pressure was within 12% of the measured one in two of them, but three times too small in YFe₂, and in 29 crystals whose d ln m/d ln V was 1 or more, another meta-GGA found no magnetic order in half, and typically differed by a factor of two in the rest."}, "notes": ["The values leave out spin–orbit coupling."], "caution": "Some of these results are doubtful; see the notes after them.", "values": {"log_moment_slope_with_log_volume": null, "hydrostatic_bulk_modulus_GPa": 118}, "structure": {"cell": {"a": 7.766}, "sites": [["La", "4a", 0, 0, 0], ["Pd", "16e", 0.625, 0.625, 0.625], ["Bi", "4c", 0.25, 0.25, 0.25]], "relaxed_in": "r²SCAN", "starting_structure": "a calculated one from the Alexandria database"}, "ground_state": {"method": "r²SCAN", "program": "dft", "energy_above_hull_meV_per_atom": 104, "magnetic_order": "ferromagnetic", "kind_of_order_is_decided_in_this_method": false}, "notes_on_the_results": {"notes": ["With 2% less and more volume (steps of 0.02 in ln V), and the shape and atoms relaxed, in the same magnetic order, the pressure changes by +2.48 and −2.24 GPa, which is a bulk modulus of 118 GPa.", "Its elastic constants didn't settle whether the structure is mechanically stable, and these results are for it with its symmetry kept.", "The remaining notes are on the crystal's structure and ground state.", "The magnetic order is undecided, since the lowest states are too close to rank with confidence. DFT often gives a metal weak moments that the real one lacks, so this one's may not be real.", "The moments vanish in a run with spin–orbit coupling, so the magnetic order that is given may exist only without it.", "The run with spin–orbit coupling was repeated from larger moments and by direct minimisation, which found no state that keeps the moments. No other order of spins was started."]}, "run_times": {"this_property": ["r²SCAN relaxation in a fixed cell, 3 runs (6 atoms, 9×9×9 k-mesh, spin-polarised): from 14 s (1 step) to 40 s (3 steps) on 16 vCPUs (Intel Xeon), summing to 78 s."]}}